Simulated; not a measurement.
{"formula": "Cu2ZrTeSeS", "space_group": "C2/m", "property": "relaxed structure and formation energy", "method": {"name": "r²SCAN", "program": "dft", "known_error": "On compounds other than oxides and halides in our tests, it missed measured formation enthalpies by 0.06 eV per atom and volumes by 1.6% on average. Its competing phases and elements may have used any of our builds. Put on one zero, their energies agreed within 0.13 meV per atom in nine of ten, but about one magnetic run in fifty ended in another state."}, "notes": ["A learned potential took the relaxation's first steps, and DFT finished it. No distortion of lower symmetry was looked for, except any that an order of spins or orbitals brings, so the crystal may be unstable against one.", "The values with spin–orbit coupling rest on a further run, with no atom moved. All the others leave it out.", "The hull is built from a list of measured and predicted phases of these elements, in the same method. Most of those were relaxed by a learned potential and then loosely by DFT, which in a few left the potential's cell as it was.", "In our tests the cohesive energies of 22 transition metals missed by 0.4 eV per atom on average, and a compound carries its elements' errors in proportion.", "A label such as Cu1 counts that element's sites, in the structure's order.", "Our list of phases has no other structure of this formula, so none was compared.", "r²SCAN puts Cu's and Ag's filled d levels too high, so such a compound's gap is typically 0.6 to 1.1 eV too narrow, and can close."], "caution": "Some of these results are doubtful; see the notes after them.", "values": {"formation_energy_eV_per_atom": -0.838, "energy_above_hull_meV_per_atom": 44, "cohesive_energy_eV_per_atom": 4.38, "band_gap_eV": 0.18, "gap_is_direct": false, "least_direct_gap_eV": 0.44, "density_g_per_cm3": 5.45, "volume_Å3_per_atom": 23.21, "magnetic_order": "none", "formation_energy_with_spin_orbit_eV_per_atom": -0.834, "band_gap_with_spin_orbit_eV": 0.14, "least_direct_gap_with_spin_orbit_eV": 0.4, "dimensions_of_bonding": 3, "is_polar": false, "nearest_neighbours_Å": {"Cu–S": 2.31, "Zr–S": 2.41, "Cu–Se": 2.48, "Cu–Te": 2.56}, "neighbours": {"Cu1": "2 S at 2.33 Å, 2 Se at 2.48 and 2.52 Å, 1 Cu at 2.66 Å and 2 Zr at 2.93 Å [CuS₂Se₂ tetrahedron, angles 103 to 116°]", "Cu2": "1 S at 2.31 Å, 3 Te (1 at 2.56 and 2 at 2.68 Å), 2 Cu at 2.61 Å and 1 Zr at 2.86 Å [CuSTe₃ tetrahedron, angles 94 to 120°]", "Zr": "1 S at 2.41 Å, 2 Se at 2.64 Å, 3 Cu (1 at 2.86 and 2 at 2.93 Å) and 3 Te (2 at 3.06 and 1 at 3.14 Å) [ZrSSe₂Te₃ octahedron, angles 74 to 103°]", "Te": "3 Cu (1 at 2.56 and 2 at 2.68 Å) and 3 Zr (2 at 3.06 and 1 at 3.14 Å)", "Se": "2 Cu at 2.48 and 2.52 Å and 2 Zr at 2.64 Å", "S": "3 Cu (1 at 2.31 and 2 at 2.33 Å) and 1 Zr at 2.41 Å"}, "shortest_distances_of_other_pairs_Å": {"Zr–Zr": 3.93}, "lowest_mixture_of_other_formulas": [{"formula": "Cu7Te4", "space_group": "P-3m1", "share_of_atoms": 0.458, "formation_energy_eV_per_atom": -0.081, "structure_is_from": "OQMD"}, {"formula": "CuZr2S4", "space_group": "Fd-3m", "share_of_atoms": 0.292, "formation_energy_eV_per_atom": -1.546, "structure_is_from": "the Materials Project"}, {"formula": "ZrSe2", "space_group": "P-3m1", "share_of_atoms": 0.25, "formation_energy_eV_per_atom": -1.577, "structure_is_from": "the Materials Project"}], "energy_above_that_mixture_meV_per_atom": 44}, "structure": {"cell": {"a": 19.97, "b": 3.934, "c": 7.288, "beta": 103.36}, "sites": [["Cu", "4i", 0.0506, 0, 0.155], ["Cu", "4i", 0.2888, 0, 0.5803], ["Zr", "4i", 0.3604, 0, 0.9678], ["Te", "4i", 0.252, 0, 0.2197], ["Se", "4i", 0.0719, 0, 0.8276], ["S", "4i", 0.4068, 0, 0.6901]], "relaxed_in": "r²SCAN", "before_relaxation": {"source": "a calculated one from the Open Quantum Materials Database", "space_group": "C2/m", "cell": {"a": 19.971, "b": 3.941, "c": 7.262, "beta": 101.92}, "sites": [["Cu", "4i", 0.0491, 0, 0.1624], ["Cu", "4i", 0.2911, 0, 0.5763], ["Zr", "4i", 0.3609, 0, 0.9622], ["Te", "4i", 0.2506, 0, 0.2156], ["Se", "4i", 0.0745, 0, 0.8292], ["S", "4i", 0.4093, 0, 0.6795]]}}, "notes_on_the_results": {"notes": ["With a gap as narrow as this crystal's, r²SCAN can put the wrong valley lowest, as it does in Ge.", "Through its 2 Se and 2 S, Cu1 shares edges with 1 Cu and 2 Zr, and corners with 4 Cu (Cu–S–Cu 113 to 115°) and 2 Zr. Through its 3 Te and 1 S, Cu2 shares a face with 1 Zr, edges with 2 Cu, and corners with 4 Cu (Cu–S/Te–Cu 94 to 113°) and 7 Zr. Through its 3 Te, 2 Se and 1 S, Zr shares a face with 1 Cu, edges with 2 Cu and 4 Zr, and corners with 9 Cu.", "The formation energy is relative to fcc Cu, ω-Zr (lower in r²SCAN than its usual form), trigonal Te, trigonal Se and orthorhombic S₈.", "No moments survive from a start with parallel spins.", "The band gap is indirect, from Γ to the zone-boundary point k = (0, 0, 0.5). The least direct gap lies at a point near k = (0.83, 0, 0). Here k is in the reciprocal axes of the conventional cell.", "Spin–orbit coupling changes the gap by at most a third, and on average narrows the direct gaps by under a third of the least one, so the bands are taken not to be inverted by it."]}, "run_times": {"relaxation_and_ground_state": ["The learned potential PET-MAD, first guess at the structure, which DFT may not use (12 atoms): 15 s on 4 vCPUs (AMD EPYC).", "r²SCAN single point, 6 runs (12 atoms): from 11 s (60 k-points, light settings) to 28 s (160 k-points) on 4 vCPUs (AMD EPYC), summing to 1.9 min.", "r²SCAN relaxation (12 atoms, 80 k-points, 6 steps): 15 s on 16 vCPUs (AMD EPYC).", "r²SCAN single point with band energies (12 atoms, 96 k-points, bands at 139 k-points): 18 s on 16 vCPUs (AMD EPYC).", "r²SCAN single point with band energies (12 atoms, 96 k-points, bands at 15 k-points): 22 s on 4 vCPUs (AMD EPYC).", "r²SCAN+SOC single point with band energies, 2 runs (12 atoms, 60 k-points): 18 s (bands at 12 k-points) and 20 s (with a search for the band edges over many further k-points) on 16 vCPUs (AMD EPYC).", "Together these used 29 vCPU-minutes."]}}